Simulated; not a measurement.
{"formula": "Zn2Sn2SbAs3", "space_group": "C2", "property": "band gap", "method": {"name": "HSE06, without phonons or spin–orbit coupling, but for the values that name the coupling", "program": "dft"}, "notes": ["The change that spin–orbit coupling makes to the gap is from HSE06 made self-consistent with it.", "In our tests on 16 gaps under 4 eV, HSE06 with the coupling was 0.2 eV narrower than measured on average, and it can be 1 eV narrower in an ionic crystal.", "The remaining notes are on the crystal's structure and ground state.", "The ground state's two gaps alone don't show whether spin–orbit coupling has inverted the bands."], "values": {"band_gap_eV": 0.52, "gap_type": "direct", "valence_top_at": "Γ", "conduction_bottom_at": "Γ", "least_direct_gap_eV": 0.52, "band_gap_with_spin_orbit_eV": 0.4, "least_direct_gap_with_spin_orbit_eV": 0.4}, "structure": {"cell": {"a": 13.327, "b": 5.943, "c": 5.957, "beta": 116.45}, "sites": [["Zn", "4c", 0.1313, 0, 0.8671], ["Sn", "4c", 0.1276, 0.4762, 0.3873], ["Sb", "2a", 0, 0.7681, 0], ["As", "2b", 0, 0.2107, 0.5], ["As", "4c", 0.2498, 0.7371, 0.7708]], "relaxed_in": "r²SCAN+rVV10", "starting_structure": "a calculated one from the Open Quantum Materials Database"}, "ground_state": {"method": "r²SCAN+rVV10", "program": "dft", "energy_above_hull_meV_per_atom": 14, "band_gap_eV": 0.16, "band_gap_with_spin_orbit_eV": 0.06, "magnetic_order": "none"}, "notes_on_the_results": {"on_the_method": {"known_error": "In our tests on 27 semiconductors to which it gave under 1 eV, HSE06 missed the measured gap by 0.2 eV on average."}}, "run_times": {"this_property": ["HSE06 single point with band energies, 6 runs (8 atoms): from 69 s (32 k-points, bands at 2 k-points) to 2.4 min (75 k-points, bands at 5 k-points) on 16 vCPUs (AMD EPYC), summing to 9.3 min.", "HSE06+SOC single point (8 atoms, 48 k-points): 8.0 min on 16 vCPUs (AMD EPYC).", "HSE06+SOC single point with band energies, 2 runs (8 atoms, 48 k-points, bands at 5 k-points): 9.5 to 9.9 min each on 16 vCPUs (AMD EPYC).", "Together these used 9.8 vCPU-hours."]}}